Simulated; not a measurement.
{"formula": "In7GaP8", "space_group": "F-43m", "property": "barrier to an ion's migration", "of": {"ion": "In", "charge": 3, "mechanism": "interstitial", "path": "the easiest"}, "method": {"name": "HSE06 in a supercell, on paths from nudged elastic bands in the learned potential PET-MAD", "program": "The DFT code, with UPET 0.3.1 and ASE 3.30 for the paths", "known_error": "In our tests on 21 barriers of charged defects in insulators, nearly all of them vacancies, HSE06 missed the measured one by 0.16 eV on average and was too low in 17, where r²SCAN missed by 0.13 eV; none of those had a charge of over 2, for which supercells err more."}, "notes": ["The barrier is the least energy, above the lowest form of one isolated interstitial, at which the hops that were found join into an endless path. The energy to make the interstitial, its binding to other defects, and zero-point motion are left out.", "The potential's own values and the hops' lengths come from structures that the learned potential PET-MAD relaxed and DFT didn't. The potential was trained on r²SCAN, and has no notion of charge.", "HSE06 samples the supercell's whole zone with one special k-point.", "The search follows a limited number of forms and hops, and can miss a lower path.", "Fixed settings of the search for hops, unless a run says otherwise: BFGS relaxes the defect's forms to 0.015 eV/Å or for 150 steps, whichever comes first. A band starts with 5 to 9 images between its ends, and has springs of 1 eV/Å² and the improved tangent. FIRE moves it to 0.3 eV/Å or for 25 steps, and then, with its top image climbing and looser limits for the others, to 0.04 eV/Å or for 80 steps. A band that passes a resting place is split there. A top image that hasn't settled is then moved on its own, by BFGS. A hop is given up if its ends relax to other places, if over 0.12 eV/Å is left on its top image, or if an atom jumps over 2.2 Å between images. In a larger cell BFGS relaxes each form and saddle to 0.01 eV/Å or for 110 steps, with a saddle kept from moving along its band. Any band still running 120 minutes into the search is stopped, and so is any relaxation at 180 minutes.", "Fixed settings of DFT's correction of a hop: it takes up to 10 quasi-Newton steps, which start from the potential's force constants and move no atom over 0.2 Å. They end once the next is predicted to change the energy by under 0.02 eV, or 0.06 after the last that is allowed, and that change is added. A saddle whose first forces reach 0.15 eV/Å (rms) is also tested by a step off it, if any step is left. HSE06 takes its own such steps after the semilocal functional's, from that one's geometry and force constants wherever it has settled the cell."], "caution": "Some of these results are doubtful; see the notes after them.", "structure": {"cell": {"a": 11.661}, "sites": [["In", "4a", 0, 0, 0], ["In", "24g", 0.0004, 0.25, 0.25], ["Ga", "4b", 0.5, 0.5, 0.5], ["P", "16e", 0.3804, 0.3804, 0.3804], ["P", "16e", 0.875, 0.875, 0.875]], "relaxed_in": "r²SCAN+rVV10", "starting_structure": "an ordered model of a disordered alloy, made by putting other elements into a structure from the Materials Project or the Crystallography Open Database and relaxing it with the learned potential PET-OMat"}, "values": {"barrier_eV": 0.96, "path_crosses_the_crystal": "in all three directions", "hops_calculated_in_DFT": [{"between": "form D and form D", "atoms_move_by_Å": [2.55, 2.54], "saddle_above_the_lowest_form_eV": 0.92}, {"between": "form B and form D", "length_Å": 2.48, "direction": "along ⟨111⟩", "saddle_above_the_lowest_form_eV": 0.96}], "energy_above_the_lowest_form_eV": {"form C": 0.0, "form B": 0.04, "form A": 0.43, "form D": 0.8}, "neighbours_of_the_moving_ion": {"at_the_limiting_saddle": "3 P at 2.51 to 2.55 Å and 1 Ga at 2.80 Å", "nearest_other_atom_there": "In at 2.85 Å", "nearest_P_there_had_they_not_moved": "2.42 to 2.51 Å"}, "by_the_learned_potential_alone": {"barrier_without_size_correction_eV": 1.12, "energies_along_the_limiting_hop_without_size_correction_eV": [0.22, 0.38, 0.85, 1.12, 0.93, 0.57, 0.47], "limiting_hop_bows_by_Å": 0.0}}, "ground_state": {"method": "r²SCAN+rVV10", "program": "dft", "energy_above_hull_meV_per_atom": 14, "magnetic_order": "none"}, "notes_on_the_results": {"notes": ["The supercell has 64 atoms and repeats every 11.7 Å, with the crystal's lattice held. The interstitial is made by adding In³⁺, against a uniform background charge, so no polaron goes with it. A real interstitial may take a lower charge than that. The lattice is r²SCAN+rVV10's, and HSE06's own could give another barrier. Nothing is added to HSE06 for the dispersion forces that the ground state's method has. The potential has no notion of charge, so its own energies may be those of another charge.", "As the potential relaxes it in this supercell, without DFT, the interstitial can rest in several forms. Form A is at (0.25, 0.75, 0.75), with 4 P at 2.75 Å and 6 In at 3.04 Å. Form B, which is 0.22 eV higher, is at (0.25, 0.00, 0.00), with 4 P at 2.59 Å and 1 Ga at 3.04 Å. Form C, which is 0.27 eV higher, is at (0.25, 0.25, 0.75), with 4 P at 2.59 Å and 6 In at 3.09 Å. Form D, which is 0.47 eV higher, is at (0.12, 0.12, 0.62), with 1 Ga at 2.71 Å and 6 P at 2.89 to 2.99 Å.", "The barrier isn't corrected for the strain between the defect and its periodic copies, which is often worth 0.1 eV. The potential's correction, from a cell of 256 atoms (20.2 Å), wasn't applied, since the potential is too far from HSE06 here.", "For comparison, r²SCAN+rVV10 by the DFT code puts the limiting saddle 0.93 eV above the same form of the interstitial, in the same supercell, where HSE06 has 0.96.", "On the interstitial as r²SCAN+rVV10 had relaxed it, HSE06 found forces of 0.06 eV/Å (rms), so small that the gain from relaxing was only estimated. On the saddle as r²SCAN+rVV10 had relaxed it, HSE06 found forces of 0.07 eV/Å (rms), and took 1 step, which moved atoms by up to 0.10 Å.", "In the supercell the potential has 1.12 eV for the saddle that limits its own easiest path, and on the same structures, with no atom moved, a second potential, PET-OMat, has 1.27 eV.", "The remaining notes are on the crystal's structure and ground state.", "At its size, the gap in r²SCAN+rVV10 is typically 20 to 40% too narrow, by our tests, and can be under half the real one."]}, "run_times": {"this_property": ["HSE06 single point, 8 runs: from 16 s (16 atoms, 16 k-points) to 75 s (65 atoms, 1 k-point, charged cell) on 16 vCPUs (AMD EPYC), summing to 7.8 min.", "r²SCAN+rVV10 single point, 22 runs: from 8 s (16 atoms, 16 k-points) to 31 s (65 atoms, 1 k-point, charged cell) on 4 vCPUs, summing to 8.5 min.", "The learned potential PET-MAD, relaxations and nudged elastic bands for an interstitial's hops (65 atoms, at least 3 paths, minima and saddles relaxed again with 257 atoms): 78 s on 16 vCPUs (AMD EPYC).", "The learned potential PET-MAD, finite-difference Hessian to precondition DFT's steps, 6 runs (65 atoms): 36 to 54 s each on 4 vCPUs, summing to 4.5 min.", "Together these used 3.3 vCPU-hours."]}}